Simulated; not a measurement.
{"formula": "NaH", "space_group": "Fm-3m", "property": "relaxed structure and ground state", "method": {"name": "r²SCAN+D4", "program": "dft", "in_general": "The crystal is relaxed with density functional theory in a plane-wave PAW code, using r²SCAN+D4, with spin. That is r²SCAN, a meta-GGA functional, with the D4 correction for dispersion forces. DFT starts from a learned potential's guess (PET-MAD or PET-OMat) where that lies near the starting structure, and from the starting structure too where the guess goes far. A few collinear magnetic orders are tried wherever a moment survives, and the relaxation keeps the starting symmetry unless such an order lowers it. All this is at 0 K, for perfectly ordered crystals, without zero-point energy, spin–orbit coupling or a Hubbard U. D4 adds an attraction between pairs of atoms, whose strength goes by their elements, their numbers of neighbours and their estimated charges, and a term for triples. For many elements the pairs' strength can change abruptly with the number of neighbours, which put steps of up to 40 meV per atom in the energies of their measured crystals as we scaled the cells. Such steps turned up with Be, Na, Mg, K, Ca, Cr, Mn, Fe, Co, Ni, Rb, Sr, Tc, Ru, Pd, In, Sn, Cs, Ba, Eu, Re, Os, Tl and Pb, though seldom with some of them. Smaller ones, of up to about 7 meV per atom, also turned up with some of the other elements, most often Mo and W."}, "notes": ["The dispersion term of r²SCAN+D4 can change abruptly with an atom's number of neighbours. As we scaled measured crystals' cells, this put steps of up to 18 meV per atom in the energies of some with Na. We didn't check this crystal or its elements' references for such a step. One could make its cell and energy wrong."], "structure": {"cell": {"a": 4.781}, "sites": [["Na", "4a", 0, 0, 0], ["H", "4b", 0.5, 0.5, 0.5]], "relaxed_in": "r²SCAN+D4", "starting_structure": "a measured one from the Crystallography Open Database", "before_relaxation": {"space_group": "Fm-3m", "cell": {"a": 4.88}, "sites": [["Na", "4a", 0, 0, 0], ["H", "4b", 0.5, 0.5, 0.5]]}}, "values": {"volume_Å3_per_atom": 13.66, "density_g_per_cm3": 1.46, "formation_energy_eV_per_atom": -0.312, "band_gap_eV": 4.42, "least_direct_gap_eV": 5.28, "magnetic_order": "none"}, "measured": ["Measured at an unlisted temperature: a = 4.880 Å (Wyckoff, Crystal Structures, volume 1, 1963; COD 9008680). The relaxed volume is 6.0% smaller."], "notes_on_the_results": {"notes": ["Relaxed NaH: space group Fm-3m, 2 atoms in the primitive cell, 13.66 Å³ per atom, 1.46 g/cm³", "Neighbours: Na has 6 H at 2.39 Å [NaH₆ octahedron]. H has 6 Na at 2.39 Å. The shortest Na–Na distance is 3.38 Å.", "Formation energy: −0.312 eV per atom, from bcc Na (space group Im-3m) and H₂ molecules.", "Magnetism: no moments survive from a start with parallel spins.", "Band gap (r²SCAN+D4): 4.42 eV, indirect, from W to L. The least direct gap is 5.28 eV, at L."]}, "run_times": {"this_calculation": ["r²SCAN+D4 single point, 2 runs (2 atoms): 1 s (11×11×11 k-mesh) and 2 s (7×7×7 k-mesh, spin-polarised) on 4 vCPUs (Intel Xeon).", "r²SCAN+D4 relaxation (2 atoms, 7×7×7 k-mesh, 3 steps): 2 s on 4 vCPUs (Intel Xeon).", "r²SCAN+D4 single point with band energies, 2 runs (2 atoms, 7×7×7 k-mesh): 1 s (bands at 74 k-points) and 1 s (bands at 6 k-points) on 4 vCPUs (Intel Xeon).", "Together these used 28 vCPU-seconds."]}}